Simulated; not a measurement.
{"formula": "SrSeO3", "space_group": "P2_1/m", "property": "point defect", "of": {"defect": "O vacancy", "site": ["O", "2e", 0.8275, 0.25, 0.8899]}, "method": {"name": "DD-RSH-CAM supercell at one k-point, with the atoms held where r²SCAN left them after a search in PBEsol, and corrected for its size", "program": "VASP 6.6.1, with our DFT code for the band gap and the permittivities, and pydefect 0.10.1 for the correction", "known_error": "Seven anion vacancies' levels were 0.2 eV from measured ones on average."}, "notes": ["In our tests on nine oxides of Zn, Cd or main-group metals, DD-RSH-CAM's gap was always wider than the measured one, by 0.7 eV on average. So this gap may be too wide, and levels may lie nearer one edge or both than is given.", "The remaining notes are on the crystal's structure and ground state.", "The gap in r²SCAN is typically 20 to 30% too narrow, by our tests."], "caution": "Some of these results are doubtful; see the notes after them.", "values": {"host_band_gap_eV": 6.79, "stable_charges": null, "transition_levels": [{"charges": "+2/+1", "above_valence_band_eV": 2.53, "below_conduction_band_eV": 4.26}, {"charges": "+1/0", "above_valence_band_eV": 3.0, "below_conduction_band_eV": 3.8}, {"charges": "0/-2", "above_valence_band_eV": null, "below_conduction_band_eV": null}]}, "structure": {"cell": {"a": 4.469, "b": 5.476, "c": 6.55, "beta": 107.23}, "sites": [["Sr", "2e", 0.1563, 0.25, 0.2997], ["Se", "2e", 0.4326, 0.25, 0.8422], ["O", "2e", 0.8275, 0.25, 0.8899], ["O", "4f", 0.3222, 0.0103, 0.6708]], "relaxed_in": "r²SCAN", "starting_structure": "a measured one from the Crystallography Open Database"}, "ground_state": {"method": "r²SCAN", "program": "our DFT code", "energy_above_hull_meV_per_atom": 0, "magnetic_order": "none"}, "notes_on_the_results": {"notes": ["Charges from +2 to −2 were calculated, in a supercell of 60 atoms whose images lie 10.5 Å apart. There, at one mean-value k-point, away from Γ, VASP relaxed ten defect structures with PBEsol, and then, with r²SCAN, the best at each charge that the defect held. A relaxation stops, often at its first step in the second functional, once it is predicted to gain under 4 meV more in the first or 8 meV in the second, and that gain is counted. One that runs out of steps may have up to 50 meV left. The size correction (after Kumagai and Oba) uses a static permittivity of 7.7 to 18.5 by axis. Of two sites it is on the one that is lowest at a charge of +2, by 0.05 eV in PBEsol. Its other charges were started only there, and on another site its levels may differ.", "VASP then ran DD-RSH-CAM on five of the defect's structures and on the perfect cell, with the atoms held. Those are the states that were stable in r²SCAN or might become so, and the hybrid hasn't tested any other charge. The valence-band top is the perfect cell's highest level, moved by r²SCAN's step from its k-point to the true top, and the gap of 6.8 eV is DD-RSH-CAM's by our DFT code. DD-RSH-CAM's share of exact exchange falls from 100% at short range to 31% at long range, which is the inverse of the crystal's electronic permittivity, and is half way between at 0.3 Å.", "The study in r²SCAN has these doubts. At a charge of −2, but for the move of the conduction-band bottom to HSE06's, electrons are bound hardly more deeply than in the perfect crystal, if at all, and may lie on the host. So that charge isn't counted. Whether a charge more negative than 0 is stable isn't known, since that turns on an energy that this method can't give. The hybrid ran only on its structures, so a level beside a charge of −2 isn't settled here either.", "As the Fermi level rises through the gap, the defect's charge seems to go from +2 to +1, then 0, then −2. (+2/+1) lies 2.53 eV above the valence-band top and 4.26 eV below the conduction-band bottom. (+1/0) lies 3.00 eV above the valence-band top and 3.80 eV below the conduction-band bottom. (0/−2) isn't settled, and came out 5.39 eV above the valence-band top and 1.41 eV below the conduction-band bottom. It takes more than one electron at once (negative U), and there the charge −1 lies 0.50 eV higher.", "Counting from the valence-band top, the study from r²SCAN's energies, in HSE06's gap of 5.1 eV, has (+2/+1) at 1.45 eV; (+1/0) at 1.96 eV; (0/−2) at 4.11 eV. That puts (+2/+1) 3.70 eV, (+1/0) 3.19 eV and (0/−2) 1.03 eV below HSE06's conduction-band bottom. Not all of that study's levels are settled.", "At a charge of +2, its nearest Se (at first 1.70 Å away) moves about 0.6 Å outwards. At a charge of +1, with one unpaired electron and 96% of the atoms' spin on one Se and two O, its nearest Se (at first 1.70 Å away) moves about 0.15 Å inwards. At a charge of 0, its nearest Se (at first 1.70 Å away) moves about 0.3 Å inwards. At a charge of −2, its nearest Se (at first 1.70 Å away) moves about 0.4 Å inwards.", "At a charge of +2, DD-RSH-CAM leaves a force of 2.0 eV/Å, net of any in the perfect cell, on an atom, so that state might gain up to some tenths of an eV by relaxing."]}, "run_times": {"this_property": ["Our DFT code, r²SCAN DFPT permittivity and Born charges with their ground state (10 atoms, 60 k-points, further k-points of its own for the field's response): 10 s on 16 vCPUs (AMD EPYC).", "Our DFT code, RPA@r²SCAN dielectric matrix at one q-point with its ground state (10 atoms, 4 k-points, 639 empty bands, 150 eV screening cutoff): 9 s on 16 vCPUs (AMD EPYC).", "Our DFT code, DD-RSH-CAM single point (10 atoms, 36 k-points): 29 s on 16 vCPUs (AMD EPYC).", "Our DFT code, DD-RSH-CAM's screened stand-in single point with band energies (10 atoms, 36 k-points, bands at 2 k-points): 39 s on 16 vCPUs (AMD EPYC).", "Our DFT code, r²SCAN single point (10 atoms, 60 k-points): 7 s on 4 vCPUs (AMD EPYC).", "Our DFT code, HSE06 single point with band energies (10 atoms, 36 k-points, bands at 2 k-points): 23 s on 16 vCPUs (AMD EPYC).", "Our DFT code, r²SCAN single point with band energies (10 atoms, 144 k-points, bands at 4 k-points): 6 s on 4 vCPUs (AMD EPYC).", "Our DFT code, r²SCAN DFPT Γ-point phonons, permittivity and Born charges with their ground state (10 atoms, 60 k-points, further k-points of its own for the field's response): 18 s on 16 vCPUs (AMD EPYC).", "pydefect, finite-size charge corrections, 17 runs: 2 to 3 s each on 4 vCPUs, summing to 39 s.", "Its runs, timed or not, include those on the perfect crystal, and the semilocal search for the defect's structures."]}}